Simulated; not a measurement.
{"formula": "NbP2S8", "space_group": "P-4n2", "property": "Pockels effect", "method": {"name": "r²SCAN perturbation theory for χ⁽²⁾, the Raman tensors, the Born charges and the vibrations at Γ, in a clamped cell at 0 K and at low optical frequency", "program": "The DFT code, with our own scripts for combining those by Veithen, Gonze and Ghosez's formula", "known_error": "In our tests on ten bulk crystals with gaps over 1.5 eV in r²SCAN, a main entry was typically 16% from the measured one and 0.6 to 1.3 times it, but three or four times off against films of AlN and GaN, and other entries were rougher."}, "notes": ["r is in Voigt's notation, with x, y and z along a, b and c. Symmetry gives the entries that aren't listed, and all change sign in the inverted crystal.", "Each largest value is over all polarisations of the light and directions of the field. The field's sense, which isn't given, is the one that makes r positive, and its parts' signs follow that.", "A field E changes the refractive index n by −n³rE/2.", "A direction in square brackets is a lattice vector's.", "The remaining notes are on the crystal's structure and ground state.", "The gap in r²SCAN is typically 20 to 30% too narrow, by our tests."], "caution": "The crystal's structure or ground state is in some doubt; see the notes after the results.", "values": {"largest_r_pm_per_V": 0.97, "largest_n3r_pm_per_V": 9.79, "largest_n3r_over_the_permittivity_along_the_field_pm_per_V": 1.63, "of_the_largest_r": {"light_polarised": "at θ = 48° from z and φ = 0° from x", "field": "at θ = 73° from z and φ = 0° from x", "electrons_part_pm_per_V": -0.36, "ions_part_pm_per_V": 1.33, "clamped_permittivity_along_the_field": 7.0, "vibrations_that_give_most": [{"frequency_cm-1": 256, "part_pm_per_V": 0.22, "kinetic_energy": "84% on S and 13% on P"}]}, "of_the_largest_n3r": {"light_polarised": "along [101]", "field": "at θ = 65° from z and φ = 0° from x", "refractive_index": 2.199, "r_pm_per_V": 0.92, "electrons_part_pm_per_V": -0.35, "ions_part_pm_per_V": 1.27, "vibrations_that_give_most": [{"frequency_cm-1": 256, "part_pm_per_V": 0.19, "kinetic_energy": "84% on S and 13% on P"}]}, "of_the_largest_n3r_over_the_permittivity": {"light_polarised": "at θ = 67° from z and φ = 0° from x", "field": "at θ = 30° from z and φ = 0° from x", "refractive_index": 2.252, "r_pm_per_V": 0.73, "electrons_part_pm_per_V": -0.3, "ions_part_pm_per_V": 1.02, "clamped_permittivity_along_the_field": 5.07}, "r_pm_per_V": {"r51": -0.93, "r13": -0.53}, "electrons_parts_pm_per_V": {"r51": 0.34, "r13": 0.24}, "ions_parts_pm_per_V": {"r51": -1.27, "r13": -0.77}, "refractive_indices_for_light_polarised": {"across c": 2.323, "along c": 1.954}}, "structure": {"cell": {"a": 12.155, "c": 7.579}, "sites": [["Nb", "4f", 0.0832, 0.4168, 0.25], ["P", "8i", 0.075, 0.1737, 0.0746], ["S", "8i", 0.0095, 0.7762, 0.2863], ["S", "8i", 0.0214, 0.8537, 0.8456], ["S", "8i", 0.0582, 0.5591, 0.4868], ["S", "8i", 0.1843, 0.2874, 0.0089]], "relaxed_in": "r²SCAN", "starting_structure": "a measured one from the Crystallography Open Database"}, "ground_state": {"method": "r²SCAN", "program": "dft", "energy_above_hull_meV_per_atom": 0, "magnetic_order": "none"}, "notes_on_the_results": {"notes": ["The electrons' response keeps r²SCAN's own gap, which is about 1.8 eV on its k-mesh, though a mesh can miss the band edges. The cell is clamped, as above its acoustic resonances, so the part that a piezoelectric strain adds is left out.", "The remaining notes are on the crystal's structure and ground state.", "Its volume ends 7% larger than in the measured structure from which it began, which is beyond the usual error."]}, "run_times": {"this_property": ["r²SCAN DFPT Raman tensors and χ⁽²⁾ with their ground state (44 atoms, 12 k-points, further k-points of its own for the field's response): 9.5 min on 16 vCPUs (Intel Xeon).", "r²SCAN DFPT Γ-point phonons, permittivity and Born charges with their ground state (44 atoms, 16 k-points, further k-points of its own for the field's response): 2.7 min on 16 vCPUs (AMD EPYC).", "Together these used 3.2 vCPU-hours."]}}